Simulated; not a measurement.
{"formula": "Cu2SnS3", "space_group": "Cmc2_1", "property": "Seebeck coefficient against doping and temperature", "of": {"carriers": "electrons"}, "method": {"name": "Boltzmann equation at a constant relaxation time, on HSE06's bands with spin–orbit coupling, as our own script fitted them to its levels and r²SCAN's", "program": "The DFT code and BoltzTraP2 26.3.1", "known_error": "In our tests on five undoped semimetals at 300 K, it had the wrong sign in two, and missed the measured coefficients by 8 to 79 μV/K, while it gave another, Fe₂VAl, a false gap of about 1 eV. In later tests with the DFT code on ScAs and WSi₂, whose bands overlap by over 1 eV, it had the right signs, and missed their small coefficients by up to 7 μV/K. In our tests on 16 doped crystals with gaps under 1 eV in r²SCAN, it missed 66 measured coefficients by 20 μV/K in the median, and nine in ten by under 70."}, "notes": ["BoltzTraP2 interpolated the bands from 115 k-points that symmetry leaves distinct, and misses further points near the edges by about 1 meV.", "Each mass is that of one parabolic band with as many electrons and the same conductivity or Seebeck coefficient. Those are of the electrons alone, and count the undoped crystal's own among them.", "The values without an axis are for grains of all orientations side by side.", "While one sign of carrier conducts, the coefficient depends on how the relaxation time changes with energy, and not on its length. The second set of values has scattering in proportion to the density of states, which in doped crystals missed measurements by more, nearly always falling short, and sometimes had the wrong sign.", "Doping only moves the Fermi level in the static crystal's bands, which is crude at 10²¹ per cm³. Phonon drag and polarons are left out, and whether the crystal can be so doped or so heated isn't calculated.", "The remaining notes are on the crystal's structure and ground state.", "r²SCAN puts Cu's and Ag's filled d levels too high, so such a compound's gap is typically 0.6 to 1.1 eV too narrow, and can close."], "caution": "Some of these results are doubtful; see the notes after them.", "values": {"net_doping_per_cm3": [1e+18, 1e+19, 1e+20, 1e+21], "seebeck_coefficient_microvolt_per_K": {"300 K": [-242, -90, -28, null], "600 K": [-338, -161, -65, null], "900 K": [-353, -223, -110, null]}, "seebeck_coefficient_with_scattering_by_density_of_states_microvolt_per_K": {"300 K": [-184, -47, 4, null], "600 K": [-271, -97, 7, null], "900 K": [-312, -143, -8, null]}, "seebeck_coefficient_by_axis_microvolt_per_K": {"a": {"300 K": [-243, -91, -26, null], "600 K": [-339, -161, -60, null], "900 K": [-370, -221, -102, null]}, "b": {"300 K": [-239, -89, -27, null], "600 K": [-336, -159, -64, null], "900 K": [-340, -221, -110, null]}, "c": {"300 K": [-244, -91, -29, null], "600 K": [-340, -162, -69, null], "900 K": [-353, -226, -116, null]}}, "conductivity_over_relaxation_time_1e18_per_ohm_m_s": {"300 K": [0.18, 1.6, 9.0, null], "600 K": [0.16, 1.4, 8.5, null], "900 K": [0.16, 1.2, 7.4, null]}, "conductivity_over_relaxation_time_by_axis_1e18_per_ohm_m_s": {"a": {"300 K": [0.15, 1.3, 7.6, null], "600 K": [0.13, 1.2, 7.1, null], "900 K": [0.13, 1.0, 6.1, null]}, "b": {"300 K": [0.18, 1.5, 8.4, null], "600 K": [0.15, 1.4, 8.0, null], "900 K": [0.16, 1.1, 6.9, null]}, "c": {"300 K": [0.22, 1.9, 11, null], "600 K": [0.19, 1.7, 11, null], "900 K": [0.2, 1.4, 9.2, null]}}, "undoped_seebeck_coefficient_microvolt_per_K": {"600 K": -425, "900 K": -276}, "undoped_seebeck_coefficient_with_scattering_by_density_of_states_microvolt_per_K": {"600 K": -582, "900 K": -379}, "undoped_seebeck_coefficient_by_axis_microvolt_per_K": {"a": {"600 K": -525, "900 K": -354}, "b": {"600 K": -336, "900 K": -228}, "c": {"600 K": -437, "900 K": -264}}, "undoped_conductivity_over_relaxation_time_1e18_per_ohm_m_s": {"600 K": 0.0044, "900 K": 0.079}, "undoped_conductivity_over_relaxation_time_by_axis_1e18_per_ohm_m_s": {"a": {"600 K": 0.0034, "900 K": 0.062}, "b": {"600 K": 0.0046, "900 K": 0.08}, "c": {"600 K": 0.0052, "900 K": 0.096}}, "undoped_carriers_of_each_sign_per_cm3": {"600 K": 2.3e+16, "900 K": 5.2e+17}, "fermi_level_above_the_conduction_band_bottom_eV": {"300 K": [0.0, 0.11, 0.37, null], "600 K": [-0.07, 0.08, 0.35, null], "900 K": [-0.16, 0.03, 0.3, null]}, "conductivity_mass_in_electron_masses": {"300 K": [0.15, 0.18, 0.31, null], "600 K": [0.18, 0.2, 0.33, null], "900 K": [0.22, 0.24, 0.38, null]}, "seebeck_mass_in_electron_masses": {"300 K": [0.14, 0.15, 0.2, null], "600 K": [0.15, 0.16, 0.24, null], "900 K": [0.17, 0.18, 0.29, null]}, "highest_power_factor_over_relaxation_time_1e10_W_per_m_K2_s": {"300 K": 1.4, "600 K": 8.3, "900 K": 17}, "doping_at_that_power_factor_per_cm3": {"300 K": 5e+18, "600 K": 3e+20, "900 K": 4e+20}, "seebeck_coefficient_at_that_power_factor_microvolt_per_K": {"300 K": -132, "600 K": -73, "900 K": -97}, "with_a_coefficient_of_at_least_100_microvolt_per_K": {"highest_power_factor_over_relaxation_time_1e10_W_per_m_K2_s": {"600 K": 3.8, "900 K": 14}, "doping_at_that_power_factor_per_cm3": {"600 K": 1e+19, "900 K": 3e+20}, "seebeck_coefficient_at_that_power_factor_microvolt_per_K": {"600 K": -137, "900 K": -100}}, "gap_of_these_bands_eV": 0.7}, "structure": {"cell": {"a": 11.439, "b": 6.619, "c": 6.339}, "sites": [["Cu", "8b", 0.1693, 0.1645, 0], ["Sn", "4a", 0, 0.3158, 0.4817], ["S", "4a", 0, 0.3175, 0.8789], ["S", "8b", 0.1766, 0.1564, 0.3612]], "relaxed_in": "r²SCAN", "starting_structure": "a calculated one from the Alexandria database"}, "ground_state": {"method": "r²SCAN", "program": "dft", "energy_above_hull_meV_per_atom": 30, "magnetic_order": "none"}, "notes_on_the_results": {"notes": ["The bands are r²SCAN's, corrected by a fit to HSE06's own levels at 50 k-points. Near the edges the fit misses a point that is left out of it by about 8 meV, on average.", "The bands have a gap of 0.70 eV, against a gap of 0.03 eV in r²SCAN with spin–orbit coupling.", "Within 0.3 eV of their bottom, the conduction bands have minima at Γ (one valley). Near the valence band's top the fit misses one of HSE06's own levels by 32 meV.", "If the real crystal has a gap, even HSE06 may leave it too narrow or closed, since the structure was relaxed without one, which can move the bonds that set it.", "The undoped crystal's own electrons and holes change the coefficient by 10 μV/K or more up to 10¹⁸ per cm³ at 900 K, and the second set's often at heavier doping and lower temperature too. Those values hang on the gap, and on giving electrons and holes the same relaxation time.", "The undoped values hang on the gap, and the coefficient above all on the assumption that electrons and holes have the same relaxation time. At 600 K they hold only for a perfect crystal, since a real one's defects can outnumber so few carriers. At 300 K the gap is too wide for the sums to give them.", "A null Seebeck coefficient at one doping is where the Fermi level would lie over 0.5 eV beyond the gap, which wasn't calculated.", "The highest power factor is sought among the dopings of 10¹⁷ to 10²¹ per cm³ that give the coefficient the carriers' own sign, and leave the Fermi level within 0.5 eV of the gap. At 600 and 900 K it is still rising at one of those limits. At 600 and 900 K its coefficient is under 100 μV/K in size, so the carriers' own conduction of heat would leave a poor thermoelectric.", "The remaining notes are on the crystal's structure and ground state.", "Another structure of this formula, a measured one (COD 7246217) in space group Cc, lies 10 meV per atom below the crystal."]}, "run_times": {"this_property": ["r²SCAN+SOC single point with band energies, 7 runs (12 atoms, 240 k-points): from 17 s (bands at 4 k-points) to 98 s (bands at 102 k-points) on 16 vCPUs, summing to 5.5 min.", "Gaussian-process model of a hybrid's correction to the bands, 4 runs: 1 to 2 s each on 4 vCPUs (AMD EPYC), summing to 6 s.", "HSE06+SOC single point with band energies, 4 runs (12 atoms, 3×3×3 k-mesh, light settings): from 1.8 min (bands at 9 k-points) to 4.2 min (bands at 12 k-points) on 16 vCPUs, summing to 11 min.", "BoltzTraP2, band interpolation and Boltzmann transport (12 atoms, 14 bands, 115 irreducible k-points): 12 s on 4 vCPUs (AMD EPYC).", "BoltzTraP2, band interpolation and search for valleys (12 atoms, 14 bands, 115 irreducible k-points): 8 s on 4 vCPUs (AMD EPYC).", "Together these used 4.5 vCPU-hours."]}}